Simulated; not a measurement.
{"formula": "Rb2PtH4", "space_group": "P4_2/mnm", "property": "Seebeck coefficient against doping and temperature", "of": {"carriers": "holes"}, "method": {"name": "Boltzmann equation at a constant relaxation time, on r²SCAN's bands with spin–orbit coupling", "program": "The DFT code and BoltzTraP2 26.3.1", "known_error": "In our only tests with gaps over 1 eV in r²SCAN, on three oxides and TiCoSb, whose gaps reach 2.2 eV, it fell short of all 14 measured coefficients, typically by a third. Our checks add no k-points between the lines that a note describes, so a value can occasionally be off by several times what they show, above all where many bands cross near an edge, as in a supercell."}, "notes": ["Each mass is that of one parabolic band with as many holes and the same conductivity or Seebeck coefficient.", "The values without an axis are for grains of all orientations side by side.", "While one sign of carrier conducts, the coefficient depends on how the relaxation time changes with energy, and not on its length. The second set of values has scattering in proportion to the density of states, which in doped crystals missed measurements by more, nearly always falling short, and sometimes had the wrong sign.", "Doping only moves the Fermi level in the static crystal's bands, which is crude at 10²¹ per cm³. Phonon drag and polarons are left out, and whether the crystal can be so doped or so heated isn't calculated.", "The remaining notes are on the crystal's structure and ground state.", "The gap in r²SCAN is typically 20 to 30% too narrow, by our tests.", "With spin–orbit coupling a gap in r²SCAN is usually too narrow, so it needn't be nearer the real one than the gap without."], "caution": "Some of these results are doubtful; see the notes after them.", "structure": {"cell": {"a": 5.866, "c": 8.422}, "sites": [["Rb", "4d", 0, 0.5, 0.25], ["Pt", "2a", 0, 0, 0], ["H", "4e", 0, 0, 0.1957], ["H", "4f", 0.1988, 0.1988, 0]], "relaxed_in": "r²SCAN", "starting_structure": "a calculated one from the Materials Project"}, "values": {"net_doping_per_cm3": [1e+18, 1e+19, 1e+20, 1e+21], "seebeck_coefficient_microvolt_per_K": {"300 K": [840, 641, 442, 241], "600 K": [846, 648, 449, 246], "900 K": [848, 650, 451, 249]}, "seebeck_coefficient_with_scattering_by_density_of_states_microvolt_per_K": {"300 K": [886, 687, 489, 292], "600 K": [887, 688, 490, 287], "900 K": [877, 679, 480, 277]}, "seebeck_coefficient_by_axis_microvolt_per_K": {"a": {"300 K": [847, 648, 450, 248], "600 K": [849, 650, 452, 249], "900 K": [850, 651, 452, 250]}, "c": {"300 K": [831, 632, 434, 234], "600 K": [843, 645, 446, 244], "900 K": [847, 648, 450, 247]}}, "conductivity_over_relaxation_time_1e18_per_ohm_m_s": {"300 K": [0.00074, 0.0074, 0.074, 0.71], "600 K": [0.0005, 0.005, 0.05, 0.48], "900 K": [0.00037, 0.0037, 0.037, 0.35]}, "conductivity_over_relaxation_time_by_axis_1e18_per_ohm_m_s": {"a": {"300 K": [0.00062, 0.0061, 0.061, 0.6], "600 K": [0.00043, 0.0043, 0.043, 0.41], "900 K": [0.00032, 0.0032, 0.032, 0.3]}, "c": {"300 K": [0.001, 0.01, 0.099, 0.94], "600 K": [0.00065, 0.0065, 0.064, 0.62], "900 K": [0.00047, 0.0047, 0.047, 0.45]}}, "fermi_level_below_the_valence_band_top_eV": {"300 K": [-0.21, -0.15, -0.09, -0.03], "600 K": [-0.46, -0.34, -0.22, -0.09], "900 K": [-0.7, -0.52, -0.35, -0.16]}, "conductivity_mass_in_electron_masses": {"300 K": [38, 38, 38, 40], "600 K": [56, 56, 56, 59], "900 K": [76, 76, 77, 80]}, "seebeck_mass_in_electron_masses": {"300 K": [15, 15, 14, 14], "600 K": [7.7, 7.7, 7.6, 7.1], "900 K": [5.2, 5.2, 5.2, 4.8]}, "highest_power_factor_over_relaxation_time_1e10_W_per_m_K2_s": {"300 K": 4.1, "600 K": 2.9, "900 K": 2.2}, "doping_at_that_power_factor_per_cm3": {"300 K": 1e+21, "600 K": 1e+21, "900 K": 1e+21}, "seebeck_coefficient_at_that_power_factor_microvolt_per_K": {"300 K": 241, "600 K": 246, "900 K": 249}, "gap_of_these_bands_eV": 3.3}, "ground_state": {"method": "r²SCAN", "program": "dft", "energy_above_hull_meV_per_atom": 0, "magnetic_order": "none"}, "notes_on_the_results": {"notes": ["The holes are so heavy that they may hop rather than move in bands, which the calculation assumes.", "The bands have a gap of 3.30 eV, against a gap of 3.64 eV without spin–orbit coupling.", "Within 0.3 eV of their top, the valence bands have maxima at Γ (one valley), at A (one valley, 0.02 eV lower), at Γ (one valley, 0.22 eV lower) and at Z (one valley, 0.26 eV lower). Valleys with a barrier of under 15 meV between them count as one. Where two bands cross, the interpolation can make the crossing look like a valley.", "The sums count the calculated bands' states within 1.2 eV of the band edges, with BoltzTraP2's limit on the Fermi function's argument (fd._FD_XMAX) set to 60. For the second set, our script finds the mean squared velocity at each energy in bins of 0.005 meV, on up to eight randomly shifted k-meshes.", "BoltzTraP2 interpolated the bands from 311 k-points that symmetry leaves distinct, and misses further points near the edges by about 1 meV. The crystal's lattice planes lie up to 8.4 Å apart, so each k-point near a band edge was put on a line of 12 across the zone, at right angles to those planes. As a check, the sums were repeated with lines of half as many, and with a Fourier series that is smoother from one line to the next, each time with other random shifts. That changes the given tables of Seebeck coefficients and conductivities by 2% or less, with a coefficient's size taken as at least 86 μV/K and at most 500.", "The highest power factor is sought among the dopings of 10¹⁷ to 10²¹ per cm³ that give the coefficient the carriers' own sign, and leave the Fermi level within 0.5 eV of the gap. At 300, 600 and 900 K it is still rising at one of those limits."]}, "run_times": {"this_property": ["r²SCAN+SOC single point with band energies, 3 runs (14 atoms, 36 k-points): from 7 s (bands at 11 k-points) to 19 s (bands at 105 k-points) on 16 vCPUs (AMD EPYC), summing to 34 s.", "r²SCAN+SOC single point with band energies (14 atoms, 36 k-points, bands at 217 k-points): 44 s on 16 vCPUs (Intel Xeon).", "BoltzTraP2, band interpolation and Boltzmann transport, 3 runs (14 atoms, 12 bands): from 20 s to 23 s (both of those: 311 irreducible k-points) on 4 vCPUs (AMD EPYC), summing to 64 s.", "BoltzTraP2, band interpolation and search for valleys (14 atoms, 12 bands, 100 irreducible k-points): 3 s on 4 vCPUs (AMD EPYC).", "Together these used 25 vCPU-minutes."]}}